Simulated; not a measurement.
{"formula": "Ba3Au3O", "space_group": "C2/m", "property": "phonon spectrum", "method": {"name": "harmonic phonons by finite displacements in r²SCAN", "program": "Our DFT code for the forces and phonopy 4.13 for the interpolation, with our own scripts for the force constants and sums", "known_error": "In our tests of r²SCAN, 11 of 136 crystals with a measured structure had an imaginary mode, and in 7 crystals whose lowest mode was at 20i to 73i cm⁻¹, VASP's lay within 9 cm⁻¹ of it."}, "notes": ["The electrons are smeared by 0.15 eV, which weakens any anomaly that comes from the Fermi surface.", "The zone's boundary is listed only where a wave doubles the cell.", "The k-points can move a metal's low modes far: in our tests a denser mesh raised one by half in one metal, and made a large imaginary one real in another.", "A negative frequency is an imaginary one.", "Wavevectors q are in the reciprocal axes of the conventional cell. After ≡ comes the shortest equivalent one.", "The values leave out spin–orbit coupling."], "caution": "Some of these results are doubtful; see the notes after them.", "structure": {"cell": {"a": 7.714, "b": 12.198, "c": 9.319, "beta": 103.5}, "sites": [["Ba", "4i", 0.1794, 0, 0.3895], ["Ba", "8j", 0.2039, 0.3371, 0.211], ["Au", "4g", 0, 0.1172, 0], ["Au", "4h", 0, 0.2836, 0.5], ["Au", "4i", 0.342, 0, 0.0854], ["O", "4i", 0.1549, 0, 0.6544]], "relaxed_in": "r²SCAN", "starting_structure": "a calculated one from the Alexandria database"}, "values": {"has_imaginary_modes": null, "highest_frequency_cm-1": 355, "optical_frequencies_at_gamma_cm-1": [20, 27, 36, 38, 38, 39, 43, 44, 45, 47, 48, 51, 53, 55, 57, 58, 68, 68, 72, 73, 74, 78, 80, 80, 85, 86, 92, 95, 96, 96, 104, 134, 148, 235, 296, 300, 302, 303, 355], "frequencies_at_zone_boundary_cm-1": {"q = (1, 0, 0) ≡ (0, 1, 0)": [9, 12, 18, 31, 32, 36, 36, 36, 37, 41, 43, 43, 47, 49, 50, 51, 55, 57, 59, 63, 69, 70, 73, 77, 77, 78, 81, 86, 88, 90, 91, 96, 100, 111, 135, 148, 237, 297, 299, 302, 302, 350], "q = (0, 0, 1/2)": [10, 14, 24, 26, 30, 33, 38, 41, 41, 43, 44, 44, 45, 50, 51, 53, 53, 55, 61, 64, 64, 68, 70, 73, 78, 83, 84, 85, 88, 90, 90, 91, 98, 104, 136, 148, 236, 289, 299, 301, 305, 354], "q = (1/2, 1/2, 1/2)": [14, 21, 26, 28, 32, 34, 36, 39, 40, 41, 45, 46, 46, 48, 53, 54, 56, 56, 56, 61, 64, 66, 72, 76, 79, 79, 82, 85, 88, 89, 91, 93, 97, 108, 136, 149, 236, 295, 297, 300, 304, 353], "q = (1/2, 1/2, 0)": [15, 22, 25, 26, 30, 32, 35, 38, 39, 41, 42, 46, 49, 51, 51, 52, 53, 58, 61, 63, 64, 68, 69, 74, 79, 79, 83, 84, 89, 89, 91, 94, 100, 105, 138, 147, 234, 295, 299, 299, 305, 351], "q = (1, 0, 1/2) ≡ (0, 1, 1/2)": [17, 18, 22, 28, 33, 33, 34, 40, 41, 43, 44, 47, 48, 49, 50, 53, 54, 57, 59, 63, 64, 66, 70, 74, 76, 80, 87, 87, 88, 90, 90, 98, 100, 104, 138, 148, 235, 298, 299, 302, 303, 351]}, "dispersion_cm-1": {"(ζ, 0, 0)": {"ζ = 0": [0, 0, 0, 20, 27, 36, 38, 38, 39, 43, 44, 45, 47, 48, 51, 53, 55, 57, 58, 68, 68, 72, 73, 74, 78, 80, 80, 85, 86, 92, 95, 96, 96, 104, 134, 148, 235, 296, 300, 302, 303, 355], "ζ = 1/2*": [10, 22, 25, 26, 28, 34, 35, 37, 38, 41, 41, 46, 48, 51, 51, 52, 54, 57, 60, 63, 66, 67, 68, 75, 79, 82, 83, 88, 89, 90, 91, 91, 97, 105, 137, 148, 234, 295, 299, 299, 305, 351], "ζ = 1": [9, 12, 18, 31, 32, 36, 36, 36, 37, 41, 43, 43, 47, 49, 50, 51, 55, 57, 59, 63, 69, 70, 73, 77, 77, 78, 81, 86, 88, 90, 91, 96, 100, 111, 135, 148, 237, 297, 299, 302, 302, 350]}, "(0, ζ, 0)": {"ζ = 0": [0, 0, 0, 20, 27, 36, 38, 38, 39, 43, 44, 45, 47, 48, 51, 53, 55, 57, 58, 68, 68, 72, 73, 74, 78, 80, 80, 85, 86, 92, 95, 96, 96, 104, 134, 148, 235, 296, 300, 302, 303, 355], "ζ = 1/4*": [-2, 10, 15, 20, 29, 33, 37, 40, 40, 43, 44, 44, 47, 48, 51, 53, 54, 58, 59, 66, 67, 71, 74, 74, 78, 80, 80, 85, 86, 92, 94, 95, 98, 106, 134, 148, 235, 297, 300, 303, 303, 354], "ζ = 1/2*": [3, 19, 21, 24, 31, 31, 34, 41, 41, 41, 42, 46, 48, 48, 51, 53, 54, 57, 59, 64, 66, 70, 73, 74, 77, 80, 81, 86, 86, 91, 94, 95, 99, 108, 134, 148, 236, 297, 299, 302, 302, 353], "ζ = 1": [9, 12, 18, 31, 32, 36, 36, 36, 37, 41, 43, 43, 47, 49, 50, 51, 55, 57, 59, 63, 69, 70, 73, 77, 77, 78, 81, 86, 88, 90, 91, 96, 100, 111, 135, 148, 237, 297, 299, 302, 302, 350]}, "(0, 0, ζ)": {"ζ = 0": [0, 0, 0, 20, 27, 36, 38, 38, 39, 43, 44, 45, 47, 48, 51, 53, 55, 57, 58, 68, 68, 72, 73, 74, 78, 80, 80, 85, 86, 92, 95, 96, 96, 104, 134, 148, 235, 296, 300, 302, 303, 355], "ζ = 1/4*": [6, 13, 17, 24, 28, 34, 35, 40, 41, 43, 43, 44, 45, 51, 52, 53, 54, 57, 59, 65, 66, 71, 71, 74, 78, 80, 83, 85, 86, 91, 92, 94, 98, 104, 135, 148, 235, 293, 299, 301, 304, 355], "ζ = 1/2": [10, 14, 24, 26, 30, 33, 38, 41, 41, 43, 44, 44, 45, 50, 51, 53, 53, 55, 61, 64, 64, 68, 70, 73, 78, 83, 84, 85, 88, 90, 90, 91, 98, 104, 136, 148, 236, 289, 299, 301, 305, 354]}}, "density_of_states": {"bin_width_cm-1": 20, "percent_of_modes": [4, 16, 24, 15, 18, 2, 2, 2, 0, 0, 0, 2, 0, 0, 6, 4, 0, 2], "percent_imaginary": 0.1}, "mean_frequency_cm-1": null, "zero_point_energy_meV_per_atom": null, "vibrational_entropy_J_per_K_mol_atoms": null, "isochoric_heat_capacity_J_per_K_mol_atoms": null}, "ground_state": {"method": "r²SCAN", "program": "our DFT code", "energy_above_hull_meV_per_atom": 70, "magnetic_order": "none"}, "notes_on_the_results": {"notes": ["The force constants are from frozen waves at 6 distinct wavevectors, on a superlattice that is at least 14 Å across. The softest waves were calculated again with more k-points. One more wave was calculated, where the interpolation was imaginary.", "It isn't settled whether any mode is imaginary. The lowest calculated mode is 10i cm⁻¹ at q = (1/3, 0, −1/2). That mode's stiffness is within the calculation's noise of zero. It has 69% of its kinetic energy on Au and 30% on Ba. Au moves furthest.", "The sums over the modes don't count as values, since they need every mode to be real, which is in doubt. With every imaginary mode taken as a real one of the same size, the sums over the zone give a mean frequency of 97 cm⁻¹, a zero-point energy of 18.0 meV per atom, and at 298 K an entropy of 52.3 and a heat capacity of 24.2 J/(K·mol of atoms). The lowest gap in the spectrum runs from 111 to 134 cm⁻¹.", "The dispersion's lines are in the reciprocal axes of the conventional cell, and run from Γ up to the wave that doubles the primitive cell. A point with * is interpolated, which is least sure for the lowest branches, and can make a real mode imaginary. Here the interpolation may well make the lowest modes too soft."]}, "run_times": {"this_property": ["Our DFT code, r²SCAN single point, 200 runs: from 11 s (14 atoms, 96 k-points) to 6.3 min (84 atoms, 18 k-points) on 16 vCPUs, summing to 5.5 h.", "phonopy, phonon spectrum and thermal properties from given force constants (14 atoms): 2 s on 4 vCPUs (AMD EPYC).", "phonopy, phonon density of states from given force constants (14 atoms): 2 s on 4 vCPUs (AMD EPYC).", "phonopy, phonon dispersion from given force constants (14 atoms): 2 s on 4 vCPUs (AMD EPYC).", "Together these used 88 vCPU-hours."]}}